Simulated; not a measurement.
{"formula": "LiTi2O4", "space_group": "Fd-3m", "property": "relaxed structure and ground state", "method": {"name": "PBE+D3", "program": "dft", "in_general": "The crystal is relaxed with density functional theory in a plane-wave PAW code, using PBE+D3, with spin. That is PBE, a GGA functional, with the D3(BJ) correction for dispersion forces. DFT starts from a learned potential's guess (PET-MAD or PET-OMat) where that lies near the starting structure, and from the starting structure too where the guess goes far. A few collinear magnetic orders are tried wherever a moment survives, and the relaxation keeps the starting symmetry unless such an order lowers it. All this is at 0 K, for perfectly ordered crystals, without zero-point energy, spin–orbit coupling or a Hubbard U."}, "values": {"volume_Å3_per_atom": 10.44, "density_g_per_cm3": 3.79, "formation_energy_eV_per_atom": -2.896, "band_gap_eV": 0.0, "magnetic_order": "none"}, "structure": {"origin_choice": 2, "cell": {"a": 8.361}, "sites": [["Li", "8a", 0.125, 0.125, 0.125], ["Ti", "16d", 0.5, 0.5, 0.5], ["O", "32e", 0.2615, 0.2615, 0.2615]], "relaxed_in": "PBE+D3", "starting_structure": "a measured one from the Crystallography Open Database", "before_relaxation": {"space_group": "Fd-3m", "origin_choice": 2, "cell": {"a": 8.391}, "sites": [["Li", "8a", 0.125, 0.125, 0.125], ["Ti", "16d", 0.5, 0.5, 0.5], ["O", "32e", 0.265, 0.265, 0.265]]}}, "measured": ["Measured at an unlisted temperature: a = 8.391 Å (Deschanvres et al., Materials Research Bulletin, 1971; COD 1001100). The relaxed volume is 1.1% smaller. In the measured cell, the relaxed fractional coordinates put every atom within 0.06 Å of its measured place."], "notes_on_the_results": {"notes": ["Relaxed LiTi₂O₄: space group Fd-3m, 14 atoms in the primitive cell, 10.44 Å³ per atom, 3.79 g/cm³", "Neighbours: Li has 4 O at 1.98 Å [LiO₄ tetrahedron]. Ti has 6 O at 2.00 Å [TiO₆ octahedron, angles 84 to 96°]. O has 1 Li at 1.98 Å and 3 Ti at 2.00 Å. The shortest Ti–Ti distance is 2.96 Å, Li–Ti 3.47 Å and Li–Li 3.62 Å.", "Formation energy: −2.896 eV per atom, from bcc Li (space group Im-3m), ω-Ti (space group P6/mmm; PBE+D3 puts this form 15 meV per atom lower than hcp Ti) and O₂ molecules.", "Magnetism: no moments. No lower state came from starting with parallel or opposed spins. The first, coarse run had moments, which died in the relaxation.", "Band gap (PBE+D3): none, so it is a metal. The density of states at the Fermi level, averaged over about 0.1 eV, is 0.44 per eV per atom."]}, "run_times": {"this_calculation": ["PBE+D3 single point, 10 runs: from 3 s (14 atoms, 5×5×5 k-mesh, light settings) to 10 s (28 atoms, 64 k-points, spin-polarised, light settings) on 4 vCPUs (AMD EPYC), summing to 52 s.", "PBE+D3 relaxation, 2 runs (14 atoms, 7×7×7 k-mesh, spin-polarised, 5 steps): 5 to 7 s each on 16 vCPUs (AMD EPYC).", "PBE+D3 single point with band energies (14 atoms, 7×7×7 k-mesh, bands at 68 k-points): 7 s on 4 vCPUs (AMD EPYC).", "s-dftd3, D3 dispersion energies at several volumes (14 atoms): 1 s on 4 vCPUs (AMD EPYC).", "Together these used 7.2 vCPU-minutes."]}}